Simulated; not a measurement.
{"reaction": "RhCp(CO)(OH2) → RhCp(OH2) + CO", "what": "Loss of CO from aqua(carbonyl)(cyclopentadienyl)rhodium as a neutral molecule, in the gas", "ligands": {"Cp": "cyclopentadienyl", "CO": "carbonyl", "OH2": "aqua"}, "about": "Each species is calculated as one uncharged molecule in vacuum, in its lowest form found, whatever its form in a real solid, liquid or vapour. Molecules are chosen to fill series, and some have never been made.", "series": ["Loss of CO from MCp(CO)(OH2) as a neutral molecule, in the gas", "Loss of CO from RhCp(CO)Z (Z neutral) as a neutral molecule, in the gas"], "method": {"program": "The DFT code, in Gaussian basis sets, with all electrons and scalar relativity (X2C).", "structures": "Shapes, conformers and spins were searched with the learned potential OrbMol-v2. The lowest few of each spin were then relaxed in PBE0-D3(BJ), which also gave the harmonic vibrations. That used x2c-TZVPPall on C and H, and the energies' basis on other atoms.", "energies": "Single points on those structures, each with a search for lower electronic states, in x2c-TZVPPall (quadruple zeta from K on) with added diffuse functions, and with no counterpoise correction. Open shells are unrestricted, and so is a singlet where that lowers it. Each species has the spin that is lowest in ωB97M-V, which is the main method. ωB97M(2) is a double hybrid. Its second-order term can fail badly for a partly filled d shell, above all in the first row.", "CCSD(T)": "On restricted Hartree–Fock orbitals, in x2c-TZVPPall, plus MP2's change on going to x2c-QZVPPall with added diffuse functions. Hf to Hg instead have cc-pwCVTZ-PP and cc-pwCVQZ-PP, with core potentials. The valence is correlated, with any shells just under it, and the rest is frozen. It isn't extrapolated to a complete basis.", "thermal_terms": "An ideal gas at 1 bar, of rigid rotors with PBE0-D3(BJ)'s unscaled harmonic vibrations. The entropy of modes under about 100 cm⁻¹ is damped by Grimme's formula. Only one conformer counts, so entropies and free energies of floppy molecules are rough. All the methods share these terms, and the spin–orbit shift.", "charges_and_bond_orders": "Intrinsic charges and spin populations come from the DFT code's own form of intrinsic atomic orbitals, and bond orders are Wiberg–Mayer indices in similar orbitals.", "spin_orbit_coupling": "Its shift is that of self-consistent two-component PBE0, in a triple-zeta basis with spin–orbit core potentials on heavy atoms. A light degenerate radical has its first-order lowering instead, and a free F, Cl or Br atom has its hydride's shift plus that lowering (an atom's from the DFT code's built-in PBE atom)."}, "check_against_measurements": "This reaction counts as unchecked, as the check had too few cases like it. On 25 measured binding enthalpies of neutral ligands (mostly CO on transition metals, and amines and ethers on group 13), ωB97M-V is off by a mean of 13 kJ/mol (12%), and misses the marks that were set beforehand.", "check_of_the_search": "Of 139 random reactions that were searched again, with 2.5 times the effort and other random starts, 0 of 263 species and 2 of 32 saddles came out over 4 kJ/mol lower. The largest fall in a barrier was 41 kJ/mol (13%). The reaction enthalpies moved by a mean of 0.1 kJ/mol (0.04%). That leaves out 1 whose repeat hadn't ended.", "doubts": ["Some of these results are doubtful; see the notes after them."], "products_less_reactants": {"enthalpy_at_298_K_kJ_per_mol": {"ωB97M-V": 188.0, "PBE0-D3(BJ)": 218.1, "r²SCAN-D4": 242.8, "ωB97M(2)": 226.6, "CCSD(T)": 214.7}, "agreement": "The 5 values agree on its sign. They span 55 kJ/mol, or 29% of ωB97M-V's.", "its_parts_kJ_per_mol": {"ωB97M-V electronic energy": 197.4, "spin–orbit shift": -0.8, "PBE0-D3(BJ) zero-point energy": -13.1, "heating to 298 K": 4.5}, "PBE0-D3(BJ)_entropy_at_298_K_J_per_mol_K": 182, "ωB97M-V_Gibbs_energy_at_1_bar_kJ_per_mol": {"298 K": 134, "500 K": 97, "700 K": 61}, "D3(BJ)_dispersion's_part_of_PBE0's_value_kJ_per_mol": 8.6}, "the_broken_bond_in_PBE0-D3(BJ)": {"ligand": "CO", "distances_Å": {"Rh–C": 1.81}, "bond_order": 1.24, "relaxed_force_constant_N_per_m": 369, "ligand's_intrinsic_charge_e": -0.21, "ligand's_Bader_charge_e": -0.27, "electronic_energy_to_part_the_unrelaxed_fragments_kJ_per_mol": 256, "their_relaxation_afterwards_kJ_per_mol": {"the rest": -23, "the ligand": -5}}, "ceilings_on_the_rate": {"method": "A rough ceiling, as no path was searched: the equilibrium constant, times the rate at which the two products would rejoin if every collision of hard spheres 5 Å across did so, and at most kT/h. A barrier to rejoining, a change of spin or the need to line up makes the real rate lower, perhaps by powers of ten. It's the forward rate alone, in the high-pressure limit, so a small molecule at a reactor's pressure can be far slower, and a surface far faster. The rates aren't checked against measurements, and an error of 10 kJ/mol changes one 8-fold at 300 °C. The methods share their entropies, whose error can be tenfold too, and isn't in the spread.", "200 °C": {"log10_of_the_rate_per_s": {"ωB97M-V": -1.4, "PBE0-D3(BJ)": -4.7, "r²SCAN-D4": -7.4, "ωB97M(2)": -5.6, "CCSD(T)": -4.3}, "spread_across_methods_in_powers_of_ten": 6.0, "in_ωB97M-V": {"set_by": "the products' parting", "ΔH_kJ_per_mol": 188, "log10_of_the_prefactor_of_exp(−ΔH/RT)_per_s": 19.4}}, "300 °C": {"log10_of_the_rate_per_s": {"ωB97M-V": 2.2, "PBE0-D3(BJ)": -0.5, "r²SCAN-D4": -2.8, "ωB97M(2)": -1.3, "CCSD(T)": -0.2}, "spread_across_methods_in_powers_of_ten": 5.0, "in_ωB97M-V": {"set_by": "the products' parting", "ΔH_kJ_per_mol": 187, "log10_of_the_prefactor_of_exp(−ΔH/RT)_per_s": 19.3}}, "400 °C": {"log10_of_the_rate_per_s": {"ωB97M-V": 4.7, "PBE0-D3(BJ)": 2.4, "r²SCAN-D4": 0.5, "ωB97M(2)": 1.7, "CCSD(T)": 2.6}, "spread_across_methods_in_powers_of_ten": 4.3, "in_ωB97M-V": {"set_by": "the products' parting", "ΔH_kJ_per_mol": 186, "log10_of_the_prefactor_of_exp(−ΔH/RT)_per_s": 19.2}}}, "species": [{"species": "RhCp(CO)(OH2)", "name": "aqua(carbonyl)(cyclopentadienyl)rhodium", "formula": "C6H7O2Rh", "spin": "singlet", "spins_tried": ["singlet", "triplet"], "starts_relaxed": {"by the learned potential": 38, "by DFT, until clearly higher": 3}, "in_PBE0-D3(BJ)": {"bonds_to_the_centre": [{"ligand": "Cp", "count": 1, "binds": "by 5 of its 5 possible donor atoms", "distances_Å": {"Rh–C": [2.125, 2.27, 2.271, 2.31, 2.31]}, "sum_of_those_bonds'_orders": 1.21, "ligand's_intrinsic_charge_e": -0.41}, {"ligand": "CO", "count": 1, "distances_Å": {"Rh–C": 1.81}, "bond_order": 1.24, "relaxed_force_constant_N_per_m": 369, "ligand's_intrinsic_charge_e": -0.21}, {"ligand": "OH2", "count": 1, "distances_Å": {"Rh–O": 2.207}, "bond_order": 0.24, "relaxed_force_constant_N_per_m": 87, "ligand's_intrinsic_charge_e": 0.14}], "angles_degrees": {"C–Rh–Cp": [137], "C–Rh–O": [93], "Cp–Rh–O": [130]}, "centre's_charge_e": {"intrinsic": 0.47, "Bader": 0.43}, "dipole_moment_D": 3.04, "highest_filled_level_eV": -4.95, "orbital_gap_eV": 3.57, "zero_point_energy_kJ_per_mol": 308.3, "entropy_at_298_K_J_per_mol_K": 412, "strongest_harmonic_infrared_bands_[cm⁻¹,km/mol]": [[492, 232], [786, 74], [1627, 74], [2040, 1046], [3940, 120]], "atoms_Å": "Rh 0.000 0.000 0.000; C 0.538 -1.133 1.940; C 1.541 -1.342 0.991; C 2.033 -0.043 0.615; C 1.439 0.940 1.483; C 0.475 0.275 2.244; H -0.082 -1.895 2.388; H 1.849 -2.286 0.573; H 2.841 0.142 -0.075; H 1.659 1.995 1.496; H -0.198 0.730 2.955; C 0.124 0.390 -1.764; O 0.188 0.637 -2.888; O -2.205 -0.088 -0.060; H -2.509 0.756 -0.400; H -2.440 -0.744 -0.720"}}, {"species": "RhCp(OH2)", "name": "aqua(cyclopentadienyl)rhodium", "formula": "C5H7ORh", "spin": "triplet", "⟨S²⟩_in_ωB97M-V": 2.006, "spins_tried": ["singlet", "triplet"], "electronic_energies_of_other_low_spins_over_this_one_kJ_per_mol": {"broken-symmetry singlet (a mixture of spins, with ⟨S²⟩ = 0.94 in ωB97M-V)": {"ωB97M-V": 23.2, "PBE0-D3(BJ)": 25.7, "r²SCAN-D4": 25.3, "ωB97M(2)": 22.3}}, "starts_relaxed": {"by the learned potential": 98, "by DFT, until clearly higher": 4}, "in_PBE0-D3(BJ)": {"bonds_to_the_centre": [{"ligand": "Cp", "count": 1, "binds": "by 5 of its 5 possible donor atoms", "distances_Å": {"Rh–C": [2.176, 2.203, 2.246, 2.291, 2.312]}, "sum_of_those_bonds'_orders": 1.53, "ligand's_intrinsic_charge_e": -0.51}, {"ligand": "OH2", "count": 1, "distances_Å": {"Rh–O": 2.242}, "bond_order": 0.23, "relaxed_force_constant_N_per_m": 65, "ligand's_intrinsic_charge_e": 0.12}], "angles_degrees": {"Cp–Rh–O": [148]}, "centre's_charge_e": {"intrinsic": 0.4, "Bader": 0.3}, "centre's_intrinsic_spin_population": 1.5, "dipole_moment_D": 4.19, "highest_filled_level_eV": -4.45, "orbital_gap_eV": 3.27, "zero_point_energy_kJ_per_mol": 281.8, "entropy_at_298_K_J_per_mol_K": 397, "strongest_harmonic_infrared_bands_[cm⁻¹,km/mol]": [[394, 276], [771, 52], [1628, 85], [3850, 64], [3947, 117]], "atoms_Å": "Rh 0.000 0.000 0.000; C 1.154 -0.738 -1.691; C -0.027 -0.119 -2.200; C 0.044 1.270 -1.906; C 1.260 1.510 -1.216; C 1.949 0.277 -1.083; H 1.426 -1.776 -1.803; H -0.812 -0.611 -2.752; H -0.691 2.012 -2.175; H 1.607 2.468 -0.858; H 2.915 0.135 -0.624; O -0.914 0.710 1.920; H -1.826 0.425 2.012; H -0.936 1.667 1.871"}}, {"species": "CO", "name": "carbon monoxide", "formula": "CO", "smiles": "[C-]#[O+]", "spin": "singlet"}], "notes_on_the_results": {"doubts": ["ωB97M-V's reaction energy is 27 kJ/mol below CCSD(T)'s 224 (both electronic), so the main value is unsure."]}, "run_times": ["search over shapes, conformers and spins, with the learned potential OrbMol-v2, 3 runs (2 to 16 atoms): 11 to 139 s each on 4 vCPUs (AMD EPYC, Intel Xeon).", "PBE0-D3(BJ) relaxations and vibrations, in the DFT code, 2 runs (14 to 16 atoms): 373 to 705 s each on 8 vCPUs (AMD EPYC).", "single points in four functionals, with PBE0's charges and bond orders, in the DFT code, 4 runs (14 to 16 atoms): 207 to 832 s each on 8 vCPUs (AMD EPYC, Intel Xeon).", "PBE0-D3(BJ) relaxation along soft imaginary modes, and vibrations, in the DFT code (16 atoms): 805 s on 8 vCPUs (Intel Xeon).", "PBE0-D3(BJ) relaxations and vibrations, in the DFT code (2 atoms): 6 s on 4 vCPUs (AMD EPYC).", "single points in four functionals, with PBE0's charges and bond orders, in the DFT code (2 atoms): 9 s on 4 vCPUs (AMD EPYC).", "PBE0 single points without and with spin–orbit coupling, in the DFT code (16 atoms): 45 s on 8 vCPUs (Intel Xeon).", "CCSD(T) in a triple-zeta basis, and MP2 in a quadruple-zeta one, in the DFT code (16 atoms): 1,001 s on 16 vCPUs (Intel Xeon).", "PBE0 single points without and with spin–orbit coupling, in the DFT code, 2 runs (2 to 14 atoms): 3 to 121 s each on 4 vCPUs (AMD EPYC).", "CCSD(T) in a triple-zeta basis, and MP2 in a quadruple-zeta one, in the DFT code, in which at least one calculation stopped for want of memory (14 atoms): 365 s on 16 vCPUs (AMD EPYC).", "CCSD(T) in a triple-zeta basis, and MP2 in a quadruple-zeta one, in the DFT code (14 atoms): 704 s on 32 vCPUs (AMD EPYC).", "CCSD(T) in a triple-zeta basis, and MP2 in a quadruple-zeta one, in the DFT code (2 atoms): 3 s on 4 vCPUs (AMD EPYC).", "PBE0-D3(BJ) single points of the two unrelaxed fragments, in the DFT code (14 atoms): 21 s on 4 vCPUs (Intel Xeon)."]}